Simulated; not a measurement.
{"formula": "Zn(N3)2", "space_group": "P2_1/c", "property": "vacancy", "of": {"defect": "Zn vacancy", "charge": 0}, "method": {"name": "r²SCAN+rVV10 supercell, relaxed in a fixed cell", "program": "dft", "known_error": "In 25 pure metals the vacancy's energy was 0.3 eV from the measured one on average and up to 1.1 eV off, and five vacancies other than O's in compounds with a gap were 0.2 to 1.1 eV too low; no alloy or metallic compound was checked, and of magnetic compounds only two oxides, whose O vacancies were 0.3 and 0.9 eV too high."}, "notes": ["It is in a supercell of 140 atoms that repeats every 10.2 Å.", "Only the neutral defect was calculated, though in a crystal with a gap a charged one may cost less.", "The remaining notes are on the crystal's structure and ground state.", "r²SCAN makes azides too stable beside N₂. So an azide can seem stable though the real one would release energy by giving off N₂.", "The gap in r²SCAN+rVV10 is typically 20 to 30% too narrow, by our tests."], "structure": {"cell": {"a": 3.433, "b": 16.053, "c": 7.275, "beta": 111.31}, "sites": [["Zn", "4e", 0.0558, 0.0847, 0.1026], ["N", "4e", 0.1604, 0.5378, 0.6741], ["N", "4e", 0.1965, 0.74, 0.6392], ["N", "4e", 0.2962, 0.7016, 0.2324], ["N", "4e", 0.3633, 0.0961, 0.5355], ["N", "4e", 0.3938, 0.6386, 0.3318], ["N", "4e", 0.4065, 0.5677, 0.8233]], "relaxed_in": "r²SCAN+rVV10", "starting_structure": "a calculated one from the Materials Project"}, "values": {"formation_energy_with_its_atom_put_in_its_element_eV": -0.79, "element_as": "hcp Zn (space group P6_3/mmc)", "change_of_net_moment_muB": 0.0}, "ground_state": {"method": "r²SCAN+rVV10", "program": "dft", "energy_above_hull_meV_per_atom": 405, "magnetic_order": "none"}, "notes_on_the_results": {"notes": ["Since its energy is below zero, the perfect crystal would give up some Zn to the element. With no atom moved, it would take 5.91 eV in a run without spin, and perhaps far less with spin.", "Relaxing moves the nearest atoms: 4 N by between 1.38 Å inwards and 0.67 Å outwards. That counts only the distance from the site, and the whole move is up to 2.21 Å. The distances that shorten by 0.4 Å or more, to under 3.6 Å, are 1 N–N from 3.23 to 1.09 Å, 2 N–Zn from 2.97 to 2.16 Å, 2 N–Zn from 3.88 to 3.10 Å, 1 N–Zn from 4.13 to 3.24 Å, 1 N–Zn from 4.13 to 3.40 Å, 1 N–N from 3.27 to 2.80 Å and 16 more, which may include new bonds. Further out, 1 Zn and 2 N move by 0.6 to 1.2 Å.", "The crystal's gap in r²SCAN+rVV10 is 3.85 eV, and the vacancy leaves 2.0 electrons in it, about 0.3 eV above the valence band, and 2.0 empty states in it, about 3.5 eV above the valence band. Further empty levels lie down to about 0.2 eV under the conduction band, and further filled levels lie up to about 0.2 eV above the valence band.", "A learned potential (PET-OMat) gave DFT its first guess. It also pushed the atoms around this vacancy to look for other minima, and the lowest that it reached in that way led DFT to the form that counts. Such a search can miss a still lower one. Four further starting structures for DFT had a new bond between two of the vacancy's anions. Those gave no clearly lower form. Also relaxed: the same site from a starting structure with bonded anions, 5.44 eV higher (its largest move is N's 2.41 Å and its shortest new contact is N–N at 1.44 Å); the same site from a starting structure with bonded anions, 5.51 eV higher (its largest move is N's 1.34 Å and its shortest new contact is N–N at 1.43 Å); the same site from a starting structure with bonded anions, 5.56 eV higher (its largest move is N's 1.15 Å and its shortest new contact is N–N at 1.43 Å); the same site from the undistorted crystal, 5.97 eV higher."]}, "run_times": {"this_property": ["The learned potential PET-OMat, relaxations of a supercell with a vacancy (139 atoms, 1 defect position): 9.0 min on 16 vCPUs (AMD EPYC).", "r²SCAN+rVV10 relaxation in a fixed cell, 4 runs (4 k-points): from 87 s (140 atoms, 8 steps) to 2.0 min (139 atoms, 28 steps) on 16 vCPUs, summing to 7.4 min.", "r²SCAN+rVV10 relaxation in a fixed cell, 5 runs (139 atoms, 4 k-points): from 9 s (15 steps) to 14 s (spin-polarised, 15 steps) on one H100 GPU, summing to 52 s.", "r²SCAN+rVV10 single point, 12 runs (139 atoms): from 27 s to 1.9 min (both of those: 4 k-points, spin-polarised) on 16 vCPUs, summing to 13 min.", "r²SCAN+rVV10 single point, 3 runs: from 8 s (28 atoms, 20 k-points) to 1.7 min (139 atoms, 4 k-points) on 4 vCPUs (Intel Xeon), summing to 2.1 min.", "r²SCAN+rVV10 single point, 5 runs (139 atoms, 4 k-points, spin-polarised): 5 to 6 s each on one H100 GPU, summing to 27 s.", "Together these used 8.0 vCPU-hours and 79 s of an H100.", "Its runs, timed or not, include those on the perfect crystal, but not any shared ones behind its element's energy."]}}